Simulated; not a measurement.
{"formula": "BaAu2SiSeS3", "space_group": "P1", "property": "Bader charges", "method": {"name": "r²SCAN+rVV10, with Bader's analysis of the density", "program": "our DFT code", "known_error": "In our tests on over 100 crystals, our DFT code's and VASP's mean charges of an element differed by 0.01 e in the median, and by about 0.3 e at most, in perchlorates, where our DFT code's match a calculation with all the electrons."}, "notes": ["Sites are numbered by element in the order of the structure's list, and are given only where an element's atoms differ by 0.05 e or more.", "A Bader charge is not an oxidation state: in a salt it's usually smaller, and in an alloy it also counts how the atoms share the space.", "Our own script averages the atoms' charges, and gives any maximum of the density on a bond between two like atoms of a non-metal or metalloid to those atoms.", "The values leave out spin–orbit coupling."], "caution": "The crystal's structure or ground state is in some doubt; see the notes after the results.", "values": {"mean_charges_e": {"Ba": 1.55, "Au": 0.06, "Si": 2.54, "Se": -0.91, "S": -1.1}, "charges_of_unlike_sites_e": {"Au1": 0.09, "Au2": 0.03}, "mean_basin_volumes_Å3": {"Ba": 27.9, "Au": 26.0, "Si": 6.5, "Se": 30.0, "S": 27.2}}, "structure": {"cell": {"a": 6.352, "b": 6.367, "c": 6.447, "alpha": 77.94, "beta": 60.27, "gamma": 61.08}, "sites": [["Ba", "1a", 0, 0, 0], ["Au", "1a", 0.4895, 0.3261, 0.6818], ["Au", "1a", 0.5009, 0.692, 0.3294], ["Si", "1a", 0.9874, 0.5014, 0.5129], ["Se", "1a", 0.3658, 0.4876, 0.1703], ["S", "1a", 0.0194, 0.5103, 0.827], ["S", "1a", 0.6451, 0.8274, 0.5206], ["S", "1a", 0.9611, 0.1812, 0.5011]], "relaxed_in": "r²SCAN+rVV10", "starting_structure": "a calculated one from the Open Quantum Materials Database"}, "ground_state": {"method": "r²SCAN+rVV10", "program": "our DFT code", "energy_above_hull_meV_per_atom": 68, "magnetic_order": "none"}, "notes_on_the_results": {"notes": ["The remaining notes are on the crystal's structure and ground state.", "At its size, the gap in r²SCAN+rVV10 is typically 20 to 40% too narrow, by our tests, and can be under half the real one."]}, "run_times": {"this_property": ["Our DFT code, r²SCAN+rVV10 single point with Bader charges (8 atoms, 6×6×6 k-mesh): 21 s on 16 vCPUs (AMD EPYC)."]}}